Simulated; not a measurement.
{"step": "Ti(CH3CH(CH2)CH3)(CH3)Cl2* → Ti(CH3)Cl2* + CH3CH(CH2)CH3*", "abbreviations": {"CH3CH(CH2)CH3": "isobutyl, C4H9"}, "face": "Al₃Ti(110)", "about": "Part of a network of reactions for the thermal atomic layer deposition of Al3Ti on itself. The slab was cut from the crystal at rev-vdW-DF2's lattice (a = 3.833, c = 8.610 Å), and is 8.1 Å thick, with its lowest 57% of atoms held and Al outermost. In rev-vdW-DF2 it had the lowest surface energy of 23 endings of 9 low-index faces that aren't polar, each in its smallest cell, at chemical potentials midway between those of the film's equilibria with its two neighbouring solids. In rev-vdW-DF2's tests of this slab with Cl, CO and an adatom, a finer k-mesh than the energies' moved an energy of adsorption by up to 0.03 eV (1.9%), a wider cell (where the site was the same) by 0.007 eV (0.5%), and more held layers by 0.07 eV (4.5%), where the percentages are of those energies' mean size.", "method": "Plane-wave PAW DFT in our DFT code. rev-vdW-DF2 made the structures and vibrations, from starts that learned potentials proposed, and r²SCAN+rVV10, optB88-vdW and RPBE are single points on those structures. optB88-vdW is close kin to rev-vdW-DF2, so their agreement shows little, and RPBE has no dispersion, so it binds large fragments too weakly. A star marks what is adsorbed. Each fragment is alone in its cell on a clean face, where a film that grows is crowded and rough. Energies are electronic, with no zero-point energy unless they say so. The slab is Al66Ti18, with its lowest 48 atoms held, in a cell of 1.40 nm² by 27.5 Å, with a dipole correction. Its k-mesh is 2×2 shifted for structures and 3×3 shifted for energies, which are extrapolated from a Gaussian smearing of 0.2 eV. Each energy had a search for lower electronic states. rev-vdW-DF2's also tested for a magnet, and the other methods have spin only where it found one. Wavenumbers are with the slab held still, so by the reduced mass the stretch of a bond to one of its atoms is too low, by up to about half where that atom is much the lighter. Reactants and products are each at their lowest found, and apart, from runs that aren't among those timed here. Atoms count as bonded within 1.22 times the sum of their covalent radii plus 0.1 Å, and hollows of different stacking aren't told apart.", "search": "The learned potential PET-MAD began 18 scans and 40 guesses with the bonds half made, and refined the lowest, which it also tried at 24 other places. Another learned potential climbed from 32 copies of the lowest tops. DFT tried 4 of the lowest paths, and a lower one may exist. Moves between sites and conformers are taken to be faster than the step. One calculator jumped between all these structures, which is the likely cause of any warning on its trajectory's energy.", "known_errors": ["Against 15 barriers of small molecules on Ru, Rh, Ir and NiAl, derived from measurements (three are those of functionals that match molecular beams, one of them RPBE), the mean absolute error was 0.41 eV (46% of the mean size) in rev-vdW-DF2, 0.50 (55%) in r²SCAN+rVV10, 0.35 (39%) in optB88-vdW and 0.16 (18%) in RPBE. On average rev-vdW-DF2 put the 7 from the gas 0.56 eV (77%) too low, the 5 splittings on the surface 0.29 eV (31%) too low and the 3 recombinations 0.28 eV (22%) too high. In rev-vdW-DF2, 29 differences between them of over 0.2 eV (0.87 on average) were 58% off, and 86% had the right sign. So rev-vdW-DF2 missed our pass mark (0.2 eV and 25%, with differences under 50% off and 85% right in sign). RPBE met it. Trends between faces are barely tested. No measured case had a halogen, a precursor or a large ligand, or was on Mo or a silicide.", "In all 26 whole reactions that were checked against tabulated enthalpies (of metal halides, carbonyls and RuO₄), all four methods put the way from the gaseous precursor to the film too far uphill, by a mean 1.6 to 1.9 eV a molecule (47% to 57% of the mean size). Their spread doesn't show this error, and how it's shared among the steps is unknown.", "A random 162 steps were searched again on PET-MAD alone, about three times as hard and from another seed. In rev-vdW-DF2 its top was over 0.1 eV lower (about 14% of a typical barrier) in 24, and that much higher in 11. Only 10 of the lower ones were converged saddles that lead to the products, and those were at most 0.5 eV lower.", "As a test of the program alone, VASP made r²SCAN+rVV10 single points on the same structures for 1099 steps of smaller fragments without spin. Its barriers differed from our DFT code's by a mean 0.004 eV (0.6% of their mean size), and by at most 0.03."], "outcome": "The top is a saddle that was converged on DFT's forces, with a negative curvature along its mode. DFT relaxations from its two sides gave the structures before and after it. Those could stop at 0.05 eV/Å, so either may be a shelf and no true minimum.", "top_above_the_reactants_eV": {"rev-vdW-DF2": 0.53, "r²SCAN+rVV10": 0.53, "optB88-vdW": 0.55, "RPBE": 0.43, "range": "0.12 eV, 24% of their mean size (0.02 eV without RPBE)"}, "reaction_energy_eV": {"rev-vdW-DF2": 0.23, "r²SCAN+rVV10": 0.17, "optB88-vdW": 0.21, "RPBE": -0.11, "range": "0.34 eV, 189% of their mean size (0.06 eV without RPBE)", "signs": "differ, but only by RPBE's"}, "rates": {"about": "By transition-state theory, at kT/h over the highest in free energy of the top and the two sides, with no tunnelling, diffusion or count of equivalent paths. Where two fragments meet, a constant is per site, and is to be multiplied by both coverages. The adsorbate's atoms vibrate harmonically on a rigid slab, with imaginary modes and those under 50 cm⁻¹ raised to that, which understates the entropy of what is loosely bound.", "°C": [200, 300, 400], "forward": {"rev-vdW-DF2_zero_point_change_to_the_top_eV": -0.07, "rev-vdW-DF2_prefactor_over_the_top_at_300_°C_per_s": "4.1e+13", "log10_rate_constant_per_s": {"rev-vdW-DF2": [8.6, 9.5, 10.2], "r²SCAN+rVV10": [8.6, 9.5, 10.2], "optB88-vdW": [8.4, 9.4, 10.1], "RPBE": [9.7, 10.4, 10.9], "range": [1.3, 1.0, 0.8], "range_without_RPBE": [0.2, 0.1, 0.1]}}, "backward": {"rev-vdW-DF2_zero_point_change_to_the_top_eV": -0.04, "rev-vdW-DF2_prefactor_over_the_top_at_300_°C_per_s": "4.4e+12", "log10_rate_constant_per_s": {"rev-vdW-DF2": [9.8, 10.3, 10.7], "r²SCAN+rVV10": [9.1, 9.8, 10.2], "optB88-vdW": [9.4, 10.0, 10.4], "RPBE": [7.2, 8.2, 8.9], "range": [2.6, 2.1, 1.8], "range_without_RPBE": [0.7, 0.5, 0.5]}}}, "in_rev-vdW-DF2": {"apart": {"Ti(CH3CH(CH2)CH3)(CH3)Cl2*": "Ti to 4 Al and 1 Ti; C to 1 Al (×2); Cl to 1 Al (×2)", "Ti(CH3)Cl2*": "Ti to 4 Al and 1 Ti; C to 1 Al; Cl to 1 Al (×2)", "CH3CH(CH2)CH3*": "C to 1 Al"}, "along_the_path": {"before": {"eV_against_the_top_on_the_structures_mesh": -0.55, "parting_Ti1–C2_Å": 2.5, "bonded": "Ti to 4 Al and 1 Ti; C to 1 Al (×2); Cl to 1 Al (×2)"}, "top": {"eV_against_the_top_on_the_structures_mesh": 0.0, "parting_Ti1–C2_Å": 3.83, "bonded": "Ti to 4 Al and 1 Ti; C to 2 Al; C to 1 Al; Cl to 1 Al (×2)"}, "after": {"eV_against_the_top_on_the_structures_mesh": -0.29, "parting_Ti1–C2_Å": 4.7, "bonded": "Ti to 4 Al and 1 Ti; C to 1 Al (×2); Cl to 1 Al (×2)"}}, "at_the_top": {"bonds_to_the_slab_Å": {"Ti1–Ti(s)": [2.67], "Ti1–Al(s)": [2.68, 2.89, 2.97, 3.18], "C2–Al(s)": [2.22, 2.27], "C15–Al(s)": [2.18], "Cl19–Al(s)": [2.48], "Cl20–Al(s)": [2.59]}, "own_bonds_Å": {"C2–C5": 1.55, "C5–C7": 1.53, "C5–C11": 1.53, "Ti1–C15": 2.26, "Ti1–Cl19": 2.39, "Ti1–Cl20": 2.34}, "bader_charge_e": -1.84, "bader_charges_e": {"Ti1": 1.14, "C2": -0.87, "C5": 0.07, "C7": 0.01, "C11": 0.02, "C15": -0.72, "Cl19": -0.76, "Cl20": -0.72}, "work_function_eV": {"clean": 4.3, "with_it": 4.06}, "d_band_centre_of_the_bonded_atoms_when_clean_eV": 1.23, "largest_move_of_a_slab_atom_Å": 0.12, "wavenumbers_cm-1": "55i 42 59 65 80 81 95 106 117 134 143 165 168 209 222 231 252 273 297 304 339 376 398 415 496 558 625 797 895 929 939 967 1035 1126 1152 1158 1196 1292 1303 1338 1344 1351 1366 1383 1426 1433 1445 1449 2830 2846 2855 2864 2912 2924 2946 2973 2988 2992 2994 2997", "structure_Å": "Ti1 0.00 0.00 1.42; C2 2.98 2.37 1.83; H3 2.05 1.91 2.23; H4 3.70 1.57 2.11; C5 3.25 3.68 2.60; H6 3.72 4.41 1.91; C7 1.94 4.31 3.09; H8 2.13 5.27 3.58; H9 1.24 4.48 2.26; H10 1.45 3.64 3.82; C11 4.22 3.44 3.75; H12 3.80 2.73 4.48; H13 5.18 3.02 3.39; H14 4.45 4.38 4.28; C15 -1.42 -1.56 2.22; H16 -1.56 -2.65 2.36; H17 -0.73 -1.28 3.05; H18 -2.39 -1.07 2.41; Cl19 -1.04 1.85 2.50; Cl20 1.89 -0.98 2.39; Ti(s) 0.20 0.20 -1.23; Al(s) -1.20 -2.00 0.10; Al(s) 1.62 2.35 0.01; Al(s) 1.59 -1.96 0.01; Al(s) -1.17 2.38 0.09; Al(s) 4.26 2.33 0.02"}}, "doubts": ["Some of these results are doubtful; see the notes after them."], "notes_on_the_results": {"doubts": ["Ti(CH3)Cl2* has a moment in r²SCAN+rVV10 that differs from rev-vdW-DF2's by over 2 μB, so that energy may include the slab's own magnetism."]}, "run_times": ["a search for a fragment's poses with the learned potential PET-MAD (104 atoms): 1,602 s on 16 vCPUs (Intel Xeon).", "a search for a step's saddles with the learned potential PET-MAD (104 atoms): 1,264 s on 16 vCPUs (AMD EPYC).", "rev-vdW-DF2 search for a saddle and its ends in our DFT code, with the learned potential PET-MAD choosing the steps, 2 runs (104 atoms): 542 to 1,100 s each on 16 vCPUs (AMD EPYC).", "rev-vdW-DF2 relaxation of a slab in our DFT code (84 atoms): 22 s on 16 vCPUs (AMD EPYC).", "rev-vdW-DF2 single point on a slab in our DFT code, with a search for lower electronic states, 3 runs (84 to 104 atoms): 15 to 421 s each on 16 vCPUs (AMD EPYC, Intel Xeon).", "r²SCAN+rVV10 single point on a slab in our DFT code, with a search for lower electronic states, 2 runs (84 to 104 atoms): 85 to 427 s each on 16 vCPUs (AMD EPYC, Intel Xeon).", "optB88-vdW single point on a slab in our DFT code, with a search for lower electronic states, 2 runs (84 to 104 atoms): 29 to 79 s each on 16 vCPUs (AMD EPYC).", "RPBE single point on a slab in our DFT code, with a search for lower electronic states, 2 runs (84 to 104 atoms): 21 to 90 s each on 16 vCPUs (AMD EPYC, Intel Xeon).", "searches for saddles and their ends with a learned potential, and not DFT (104 atoms): 27 s on one shared H100.", "rev-vdW-DF2 force constants of an adsorbate by finite differences in our DFT code, 4 runs (104 atoms): 476 to 1,415 s each on 16 vCPUs (AMD EPYC, Intel Xeon)."]}